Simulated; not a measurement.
{"material": "Re on InGaP₂(001)", "family": "semiconductors under one contact", "design": {"semiconductor": "InGaP2", "face": "(001)", "contact": "Re"}, "name": "Re on InGaP₂(001)", "semiconductor": "InGaP2", "semiconductor_face": "(001)", "contact": "Re", "contact_structure": "hcp", "contact_space_group": "P6_3/mmc", "spin": "none, so any magnetic order is left out", "terminating_element": null, "segregated_element": null, "method": "Periodic cells of alternating semiconductor and contact, each with two interfaces and its own orientation of the contact, which takes the strain. The learned potential PET-MAD chose each cell's endings and arrangement. Our DFT code then relaxed all but the semiconductor's middle in r²SCAN (PAW, 480 eV). A barrier joins r²SCAN's Fermi level to the bulk's HSE06 band edges through the electrostatic potential in that middle, with spin–orbit coupling in the valence edge. It and the interface energy are means of the cell's two interfaces. The interface energy is against the bulk semiconductor and the strained contact, whose strain energy is the learned potential's, at the chemical potentials given, which are in the middle of any range that is left free, and against the pure element for any added atoms. That with no reservoir has each cell at the potentials that favour it least, of those that the two crystals allow with the difference between the two mixed elements held as given. A relaxation has settled once its forces are under 0.12 eV/Å and the next step promises under 0.03 eV, or once they are under 0.35 eV/Å and two steps have gained under 0.03 eV.", "check_against_measurements": {"summary": "The calculated electron barriers were compared with 84 published values, for cleanly laid metals and a few silicides on 16 semiconductors, and their difference between two semiconductors under one contact was 0.42 eV off (root mean square), or 0.38 eV without two partly finished cases. Diamond, SiC, GaN and ZnO were then set aside, as their barriers had been 0.6 to 1.2 eV off in separate checks of changing the contact, and on the other eleven it was 0.30 eV off, against 0.58 eV for predicting none, with barriers that were 0.16 eV too low on average, and nearly 0.4 eV on ZnS, ZnTe and CdTe. The difference between two contacts on one III–V crystal was worse than predicting none, and so was that between two nitrides or other such compounds on Si or Ge. On Ge, counting a later comparison, six of the seven contacts that were calculated under 0.35 eV measure 0.49 to 0.60. The ordered alloys, InAs, GaSb, AlSb, AlP, BP, BAs, BeTe, CdSe, the polar faces of CdS, compound contacts on any of these but Si and Ge, hole barriers, interface energies and the effect of changing the face are unchecked.", "properties": {"electron barrier": {"bar": "missed, with an error in a change of 0.42 eV, against a bar of 0.40 and 1.50 for predicting no change, once two partly finished cases are counted", "least_change_taken_as_resolved": "0.45 eV"}}, "failed": {"a barrier's change between two contacts on one III–V crystal": "an error in a change of 0.22 eV, against a bar of 0.40 and 0.17 for predicting no change", "a barrier's change between two nitrides or other such compounds on Si or Ge": "an error in a change of 0.36 eV, against a bar of 0.40 and 0.26 for predicting no change"}}, "notes": ["every interface is clean and at 0 K; the search lets the outer 3 to 4 Å of each crystal mix, which for a reactive metal can take up most or all of the contact, as that may be only 11 Å thick", "the search is short and can miss the lowest arrangement, and the barriers have no image lowering or band bending", "the k-mesh is shifted to leave out the zone's centre, so states at a band's very edge aren't sampled; a negative barrier means that the Fermi level lies in the band, and its size is rough", "VASP supplied the band edges' small steps from the k-mesh to the true extrema, and the spin–orbit shift", "the two mixed elements' chemical potentials differ as the energies of formation of InP and GaP do, or as nearly as the contact allows", "InGaP₂ is an ordered crystal, which stands for the alloy with equal parts"], "caution": "Some of these results are doubtful; see the notes after them.", "electron_barrier_eV": 0.67, "hole_barrier_eV": 1.07, "hse06_band_gap_eV": 1.73, "interface_energy_J_per_m2": 1.2, "interface_energy_with_no_reservoir_J_per_m2": 1.44, "values_are": "means over the cells", "cells_without_a_result": 0, "barrier_standard_error_eV": 0.1, "barrier_standard_error_is": "from the 0.14 eV by which such a contact's cells usually scatter", "chemical_potentials_against_the_elements_eV": {"In": -0.35, "Ga": -0.64, "P": -0.35, "Re": 0.0}, "cells": [{"contact_face": "(0001)", "contact_strains_percent": [2.6, -1.3], "area_angstrom2": 80.1, "formula": "Ga19In21P46Re72", "electron_barrier_eV": 0.67, "hole_barrier_eV": 1.07, "interface_energy_J_per_m2": 1.08, "k_mesh": [6, 2, 1], "largest_force_eV_per_angstrom": 0.093, "relaxation_settled": true, "thickest_mixed_layer_angstrom": 0.0, "contact_atoms": 72, "contact_atoms_over_3.6_angstrom_from_the_semiconductors": 48, "structure_from_the_learned_potential": {"lattice_angstrom": [[4.002, 4.002, 0.0], [-12.006, 8.004, 0.0], [-2.616, 4.607, 37.633]], "species": ["Re", "Re", "Re", "Re", "Re", "Re", "Re", "Re", "Re", "Re", "Re", "Re", "Re", "Re", "Re", "Re", "Re", "Re", "Re", "Re", "Re", "Re", "Re", "Re", "P", "P", "P", "P", "P", "P", "In", "In", "In", "In", "In", "P", "P", "P", "P", "P", "Ga", "Ga", "Ga", "Ga", "Ga", "P", "P", "P", "P", "P", "In", "In", "In", "In", "In", "P", "P", "P", "P", "P", "Ga", "Ga", "Ga", "Ga", "Ga", "P", "P", "P", "P", "P", "In", "In", "In", "In", "In", "P", "P", "P", "P", "P", "Ga", "Ga", "Ga", "Ga", "Ga", "P", "P", "P", "P", "P", "In", "In", "In", "In", "In", "P", "P", "P", "P", "P", "Ga", "Ga", "Ga", "Ga", "In", "P", "P", "P", "P", "P", "Re", "Re", "Re", "Re", "Re", "Re", "Re", "Re", "Re", "Re", "Re", "Re", "Re", "Re", "Re", "Re", "Re", "Re", "Re", "Re", "Re", "Re", "Re", "Re", "Re", "Re", "Re", "Re", "Re", "Re", "Re", "Re", "Re", "Re", "Re", "Re", "Re", "Re", "Re", "Re", "Re", "Re", "Re", "Re", "Re", "Re", "Re", "Re"], "cartesian_positions_angstrom": [[-7.725, 5.501, -15.556], [-6.365, 10.15, -15.501], [-3.016, 6.823, -15.488], [0.314, 3.477, -15.445], [-5.026, 4.802, -15.473], [-1.698, 1.459, -15.441], [-9.049, 10.816, -15.443], [-0.383, 6.176, -15.437], [-2.374, 4.171, -15.416], [-11.032, 8.806, -15.417], [-5.707, 7.493, -15.456], [-8.37, 8.144, -15.413], [-1.211, 3.022, -13.389], [-2.593, 8.38, -13.434], [-4.462, 6.299, -13.404], [-7.885, 9.732, -13.365], [0.723, 5.035, -13.368], [-5.191, 9.059, -13.318], [-7.187, 6.97, -13.243], [1.416, 2.394, -13.201], [3.348, 4.332, -13.182], [-9.911, 7.621, -13.191], [-3.935, 3.68, -13.086], [-1.882, 5.732, -13.137], [-5.472, 7.407, -11.615], [-8.244, 8.232, -11.561], [-11.094, 8.738, -11.515], [-2.212, 3.922, -11.454], [1.743, 4.15, -11.41], [-1.629, 7.719, -11.407], [-5.936, 10.011, -10.577], [-2.006, 5.848, -9.757], [-2.004, 2.037, -9.711], [-6.001, 5.742, -9.779], [1.992, 2.198, -9.717], [-7.808, 10.05, -8.53], [-8.158, 5.989, -8.52], [-4.012, 5.968, -8.247], [-0.019, 5.983, -8.203], [-0.006, 2.055, -8.187], [-7.984, 8.017, -7.183], [-4.036, 4.0, -6.936], [-4.066, 8.055, -7.066], [0.078, -0.044, -7.047], [0.012, 4.015, -6.889], [-9.936, 8.007, -5.758], [-2.068, 8.015, -5.718], [-6.047, 8.003, -5.759], [2.071, 3.988, -5.708], [-2.02, 4.001, -5.669], [-6.003, 10.005, -4.164], [-2.001, 6.003, -4.164], [-6.003, 6.003, -4.164], [2.001, 2.001, -4.164], [-2.001, 2.001, -4.164], [-8.004, 6.003, -2.616], [0.0, 6.003, -2.616], [-4.002, 6.003, -2.616], [-8.004, 10.005, -2.616], [0.0, 2.001, -2.616], [-8.004, 8.004, -1.308], [-4.002, 4.002, -1.308], [-4.002, 8.004, -1.308], [0.0, 0.0, -1.308], [0.0, 4.002, -1.308], [-10.005, 8.004, 0.0], [-2.001, 8.004, 0.0], [-6.003, 8.004, 0.0], [2.001, 4.002, 0.0], [-2.001, 4.002, 0.0], [-6.003, 10.005, 1.549], [-2.001, 6.003, 1.549], [-6.003, 6.003, 1.549], [2.001, 2.001, 1.549], [-2.001, 2.001, 1.549], [-8.004, 6.003, 3.098], [0.0, 6.003, 3.098], [-4.002, 6.003, 3.098], [-8.004, 10.005, 3.098], [0.0, 2.001, 3.098], [-8.004, 8.004, 4.406], [-4.002, 4.002, 4.406], [-4.002, 8.004, 4.406], [0.0, 0.0, 4.406], [0.0, 4.002, 4.406], [-9.995, 7.967, 5.698], [-2.007, 8.023, 5.777], [-5.992, 7.958, 5.752], [1.998, 3.974, 5.654], [-2.012, 4.066, 5.712], [-1.987, 1.997, 7.118], [1.978, 1.985, 7.19], [-5.953, 9.978, 7.263], [-2.09, 6.029, 7.35], [-5.967, 6.004, 7.4], [0.068, 5.928, 8.683], [-8.028, 10.108, 8.704], [-0.04, 1.944, 8.705], [-8.022, 6.053, 8.912], [-4.008, 5.997, 9.079], [-8.261, 8.166, 9.973], [0.064, 3.939, 9.936], [-3.742, 3.829, 10.058], [3.887, 4.022, 10.094], [-3.92, 8.18, 10.728], [-10.206, 8.36, 11.403], [-1.792, 3.833, 11.412], [1.914, 3.752, 11.449], [-1.44, 7.147, 11.517], [-6.623, 8.2, 11.642], [1.656, 2.044, 13.096], [-1.683, 5.43, 13.152], [-3.65, 3.478, 13.171], [3.7, 4.096, 13.195], [-4.982, 8.771, 13.289], [-2.384, 8.196, 13.356], [-7.031, 6.707, 13.379], [-7.699, 9.469, 13.384], [-0.993, 2.75, 13.372], [0.994, 4.833, 13.358], [-9.656, 7.354, 13.433], [-4.349, 6.103, 13.492], [2.141, 3.638, 15.395], [-1.182, 6.985, 15.444], [-3.175, 4.963, 15.447], [-6.532, 8.302, 15.484], [-0.549, 4.32, 15.432], [-9.229, 8.985, 15.457], [-2.532, 2.325, 15.443], [0.16, 1.624, 15.448], [-7.216, 10.981, 15.466], [-3.872, 7.645, 15.538], [-5.857, 5.632, 15.549], [-8.534, 6.279, 15.594], [1.678, 2.103, 17.718], [-7.659, 9.427, 17.698], [3.67, 4.092, 17.698], [-9.672, 7.432, 17.72], [-6.98, 6.764, 17.761], [-4.302, 6.081, 17.74], [-1.645, 5.427, 17.715], [-4.992, 8.743, 17.768], [-2.31, 8.081, 17.747], [-3.655, 3.423, 17.727], [-0.989, 2.761, 17.688], [1.019, 4.76, 17.658], [-9.197, 8.974, 19.919], [-6.531, 8.304, 19.946], [-7.209, 10.973, 19.934], [-8.527, 6.297, 19.926], [-5.863, 5.637, 19.958], [-3.185, 4.96, 19.941], [-0.521, 4.308, 19.935], [-3.867, 7.637, 19.982], [-1.192, 6.953, 19.946], [-2.539, 2.292, 19.941], [0.124, 1.631, 19.888], [2.133, 3.658, 19.906]]}, "structure_relaxed_in_r2scan": {"lattice_angstrom": [[4.002, 4.002, 0.0], [-12.006, 8.004, 0.0], [-2.655, 4.575, 37.648]], "species": ["Re", "Re", "Re", "Re", "Re", "Re", "Re", "Re", "Re", "Re", "Re", "Re", "Re", "Re", "Re", "Re", "Re", "Re", "Re", "Re", "Re", "Re", "Re", "Re", "P", "P", "P", "P", "P", "P", "In", "In", "In", "In", "In", "P", "P", "P", "P", "P", "Ga", "Ga", "Ga", "Ga", "Ga", "P", "P", "P", "P", "P", "In", "In", "In", "In", "In", "P", "P", "P", "P", "P", "Ga", "Ga", "Ga", "Ga", "Ga", "P", "P", "P", "P", "P", "In", "In", "In", "In", "In", "P", "P", "P", "P", "P", "Ga", "Ga", "Ga", "Ga", "Ga", "P", "P", "P", "P", "P", "In", "In", "In", "In", "In", "P", "P", "P", "P", "P", "Ga", "Ga", "Ga", "Ga", "In", "P", "P", "P", "P", "P", "Re", "Re", "Re", "Re", "Re", "Re", "Re", "Re", "Re", "Re", "Re", "Re", "Re", "Re", "Re", "Re", "Re", "Re", "Re", "Re", "Re", "Re", "Re", "Re", "Re", "Re", "Re", "Re", "Re", "Re", "Re", "Re", "Re", "Re", "Re", "Re", "Re", "Re", "Re", "Re", "Re", "Re", "Re", "Re", "Re", "Re", "Re", "Re"], "cartesian_positions_angstrom": [[-7.716, 5.519, -15.561], [-6.376, 10.176, -15.52], [-2.975, 6.872, -15.45], [0.333, 3.502, -15.442], [-5.038, 4.843, -15.452], [-1.697, 1.5, -15.484], [-9.046, 10.826, -15.438], [-0.382, 6.206, -15.452], [-2.371, 4.203, -15.377], [-11.012, 8.838, -15.363], [-5.664, 7.512, -15.418], [-8.356, 8.172, -15.36], [-1.235, 3.096, -13.443], [-2.568, 8.41, -13.422], [-4.414, 6.321, -13.394], [-7.905, 9.756, -13.333], [0.721, 5.07, -13.403], [-5.193, 9.072, -13.36], [-7.187, 6.992, -13.268], [1.441, 2.414, -13.16], [3.36, 4.414, -13.265], [-9.931, 7.635, -13.202], [-3.918, 3.706, -13.117], [-1.86, 5.757, -12.956], [-5.454, 7.428, -11.609], [-8.266, 8.214, -11.55], [-11.174, 8.702, -11.488], [-2.227, 3.83, -11.417], [1.762, 4.158, -11.471], [-1.576, 7.722, -11.408], [-5.988, 10.037, -10.581], [-2.016, 5.795, -9.776], [-1.996, 1.986, -9.663], [-6.042, 5.732, -9.79], [2.0, 2.209, -9.743], [-7.825, 10.048, -8.52], [-8.187, 5.98, -8.528], [-4.03, 5.965, -8.273], [-0.036, 5.957, -8.206], [0.019, 2.04, -8.18], [-7.988, 8.009, -7.185], [-4.044, 3.995, -6.957], [-4.075, 8.049, -7.073], [0.08, -0.064, -7.035], [0.001, 3.999, -6.881], [-9.935, 8.007, -5.746], [-2.071, 8.012, -5.721], [-6.049, 7.999, -5.753], [2.062, 3.991, -5.7], [-2.036, 3.999, -5.667], [-6.003, 10.005, -4.164], [-2.001, 6.003, -4.164], [-6.003, 6.003, -4.164], [2.001, 2.001, -4.164], [-2.001, 2.001, -4.164], [-8.004, 6.003, -2.616], [0.0, 6.003, -2.616], [-4.002, 6.003, -2.616], [-8.004, 10.005, -2.616], [0.0, 2.001, -2.616], [-8.004, 8.004, -1.308], [-4.002, 4.002, -1.308], [-4.002, 8.004, -1.308], [0.0, 0.0, -1.308], [0.0, 4.002, -1.308], [-10.005, 8.004, 0.0], [-2.001, 8.004, 0.0], [-6.003, 8.004, 0.0], [2.001, 4.002, 0.0], [-2.001, 4.002, 0.0], [-6.003, 10.005, 1.549], [-2.001, 6.003, 1.549], [-6.003, 6.003, 1.549], [2.001, 2.001, 1.549], [-2.001, 2.001, 1.549], [-8.004, 6.003, 3.098], [0.0, 6.003, 3.098], [-4.002, 6.003, 3.098], [-8.004, 10.005, 3.098], [0.0, 2.001, 3.098], [-8.004, 8.004, 4.406], [-4.002, 4.002, 4.406], [-4.002, 8.004, 4.406], [0.0, 0.0, 4.406], [0.0, 4.002, 4.406], [-9.998, 7.973, 5.702], [-2.006, 8.029, 5.767], [-5.993, 7.963, 5.741], [2.002, 3.972, 5.657], [-2.012, 4.072, 5.703], [-1.99, 2.003, 7.112], [1.995, 1.985, 7.209], [-5.962, 9.973, 7.266], [-2.1, 6.036, 7.352], [-5.94, 6.011, 7.398], [0.064, 5.941, 8.678], [-8.019, 10.097, 8.743], [-0.04, 1.984, 8.703], [-8.013, 6.071, 8.89], [-3.998, 6.051, 9.09], [-8.251, 8.135, 10.004], [0.036, 3.97, 9.961], [-3.758, 3.876, 10.025], [3.852, 4.056, 10.068], [-3.849, 8.318, 10.808], [-10.218, 8.378, 11.393], [-1.826, 3.803, 11.44], [1.919, 3.763, 11.432], [-1.414, 7.085, 11.509], [-6.569, 8.186, 11.673], [1.647, 2.055, 13.087], [-1.62, 5.411, 13.206], [-3.617, 3.472, 13.133], [3.738, 4.104, 13.167], [-4.989, 8.753, 13.381], [-2.38, 8.133, 13.371], [-7.038, 6.667, 13.388], [-7.717, 9.48, 13.352], [-0.943, 2.762, 13.4], [1.04, 4.8, 13.403], [-9.654, 7.35, 13.419], [-4.324, 6.04, 13.476], [2.138, 3.613, 15.363], [-1.193, 6.974, 15.415], [-3.175, 4.947, 15.426], [-6.576, 8.299, 15.444], [-0.542, 4.299, 15.484], [-9.237, 8.964, 15.431], [-2.532, 2.316, 15.427], [0.146, 1.602, 15.466], [-7.194, 10.978, 15.433], [-3.882, 7.609, 15.506], [-5.844, 5.614, 15.503], [-8.53, 6.289, 15.606], [1.679, 2.1, 17.774], [-7.684, 9.427, 17.724], [3.67, 4.083, 17.713], [-9.696, 7.425, 17.727], [-6.996, 6.761, 17.802], [-4.323, 6.087, 17.766], [-1.664, 5.427, 17.744], [-5.014, 8.735, 17.783], [-2.327, 8.078, 17.781], [-3.67, 3.416, 17.781], [-1.008, 2.75, 17.749], [1.012, 4.755, 17.673], [-9.207, 8.976, 19.93], [-6.555, 8.31, 19.937], [-7.222, 10.972, 19.912], [-8.554, 6.299, 19.884], [-5.888, 5.634, 19.932], [-3.197, 4.959, 19.922], [-0.535, 4.31, 19.891], [-3.884, 7.649, 19.962], [-1.208, 6.964, 19.915], [-2.547, 2.287, 19.963], [0.114, 1.63, 19.89], [2.105, 3.658, 19.905]]}}, {"contact_face": "(0001)", "contact_strains_percent": [0.5, -3.3], "area_angstrom2": 96.1, "formula": "Ga24In24P57Re104", "electron_barrier_eV": 0.67, "hole_barrier_eV": 1.06, "interface_energy_J_per_m2": 1.32, "rough_electron_barriers_at_the_semiconductors_upper_and_lower_faces_from_the_field_in_its_middle_eV": [0.61, 0.73], "k_mesh": [4, 2, 1], "largest_force_eV_per_angstrom": 0.079, "relaxation_settled": true, "thickest_mixed_layer_angstrom": 0.6, "contact_atoms": 104, "contact_atoms_over_3.6_angstrom_from_the_semiconductors": 72, "structure_from_the_learned_potential": {"lattice_angstrom": [[-8.004, 0.0, 0.0], [-4.002, -12.006, 0.0], [1.32, -1.454, 39.962]], "species": ["Re", "Re", "Re", "Re", "Re", "Re", "Re", "Re", "Re", "Re", "Re", "Re", "Re", "Re", "Re", "Re", "Re", "Re", "Re", "Re", "Re", "Re", "Re", "Re", "Re", "Re", "Re", "Re", "Re", "Re", "P", "P", "P", "P", "P", "P", "P", "P", "In", "In", "In", "In", "In", "In", "P", "P", "P", "P", "P", "P", "Ga", "Ga", "Ga", "Ga", "Ga", "Ga", "P", "P", "P", "P", "P", "P", "In", "In", "In", "In", "In", "In", "P", "P", "P", "P", "P", "P", "Ga", "Ga", "Ga", "Ga", "Ga", "Ga", "P", "P", "P", "P", "P", "P", "In", "In", "In", "In", "In", "In", "P", "P", "P", "P", "P", "P", "Ga", "Ga", "Ga", "Ga", "Ga", "Ga", "P", "P", "P", "P", "P", "P", "In", "In", "In", "In", "In", "In", "P", "P", "P", "P", "P", "P", "Ga", "Ga", "Ga", "Ga", "Ga", "Ga", "P", "P", "P", "P", "P", "P", "Re", "Re", "Re", "Re", "Re", "Re", "Re", "Re", "Re", "Re", "Re", "Re", "Re", "Re", "P", "Re", "Re", "Re", "Re", "Re", "Re", "Re", "Re", "Re", "Re", "Re", "Re", "Re", "Re", "Re", "Re", "Re", "Re", "Re", "Re", "Re", "Re", "Re", "Re", "Re", "Re", "Re", "Re", "Re", "Re", "Re", "Re", "Re", "Re", "Re", "Re", "Re", "Re", "Re", "Re", "Re", "Re", "Re", "Re", "Re", "Re", "Re", "Re", "Re", "Re", "Re", "Re", "Re", "Re", "Re", "Re", "Re", "Re", "Re", "Re"], "cartesian_positions_angstrom": [[-8.007, -6.515, -15.78], [-2.661, -1.75, -15.723], [-5.352, -1.747, -15.718], [-8.009, -11.336, -15.675], [-9.355, -8.951, -15.673], [-6.661, -8.947, -15.675], [-2.691, -6.555, -15.661], [-5.322, -6.553, -15.656], [-4.007, -4.153, -15.634], [-8.007, -1.717, -15.604], [-5.322, -11.338, -15.618], [-10.688, -11.342, -15.602], [-9.335, -4.15, -15.592], [-6.681, -4.148, -15.588], [-4.003, -8.927, -15.505], [-4.002, -2.506, -13.562], [-9.302, -7.347, -13.562], [-6.71, -7.347, -13.556], [-2.667, -0.206, -13.523], [-8.003, -9.726, -13.512], [-1.347, -2.542, -13.49], [-6.663, -2.537, -13.485], [-5.331, -0.207, -13.491], [-2.687, -4.988, -13.448], [-5.324, -4.983, -13.438], [-5.357, -9.75, -13.439], [-10.653, -9.753, -13.426], [-8.008, -5.009, -13.324], [-8.012, -0.16, -13.28], [-4.004, -7.406, -13.217], [-7.982, -11.279, -11.734], [-4.001, -3.927, -11.681], [-6.589, -4.142, -11.573], [-1.434, -4.147, -11.574], [-10.333, -7.951, -11.547], [-5.671, -7.952, -11.545], [-10.497, -11.973, -11.444], [-5.548, -11.99, -11.438], [-6.092, -2.035, -9.966], [-1.919, -2.051, -9.956], [-5.918, -9.928, -9.896], [-10.076, -9.93, -9.898], [-6.018, -6.031, -9.858], [-9.98, -6.037, -9.852], [-4.007, -2.008, -8.464], [-7.999, -9.967, -8.401], [-3.999, -5.962, -8.318], [-8.006, -2.043, -8.288], [-7.999, -6.05, -8.276], [-3.996, -9.973, -8.255], [-8.0, -8.038, -6.995], [-8.001, -4.025, -6.992], [-3.998, -7.966, -6.991], [-4.001, -3.957, -7.044], [-8.001, -12.003, -7.105], [0.002, -0.011, -7.003], [-10.0, -8.004, -5.706], [-2.011, -3.999, -5.72], [-6.0, -8.004, -5.706], [-5.988, -4.0, -5.72], [-9.978, -12.01, -5.742], [-6.024, -12.01, -5.742], [-10.005, -10.005, -4.164], [-2.001, -6.003, -4.164], [-6.003, -10.005, -4.164], [-6.003, -6.003, -4.164], [-6.003, -2.001, -4.164], [-2.001, -2.001, -4.164], [-8.004, -10.005, -2.616], [-8.004, -6.003, -2.616], [-4.002, -10.005, -2.616], [-4.002, -6.003, -2.616], [-4.002, -2.001, -2.616], [-8.004, -2.001, -2.616], [-8.004, -8.004, -1.308], [-8.004, -4.002, -1.308], [-4.002, -8.004, -1.308], [-4.002, -4.002, -1.308], [-8.004, -12.006, -1.308], [0.0, 0.0, -1.308], [-10.005, -8.004, 0.0], [-2.001, -4.002, 0.0], [-6.003, -8.004, 0.0], [-6.003, -4.002, 0.0], [-10.005, -12.006, 0.0], [-6.003, -12.006, 0.0], [-10.005, -10.005, 1.549], [-2.001, -6.003, 1.549], [-6.003, -10.005, 1.549], [-6.003, -6.003, 1.549], [-6.003, -2.001, 1.549], [-2.001, -2.001, 1.549], [-8.004, -10.005, 3.098], [-8.004, -6.003, 3.098], [-4.002, -10.005, 3.098], [-4.002, -6.003, 3.098], [-4.002, -2.001, 3.098], [-8.004, -2.001, 3.098], [-8.004, -8.004, 4.406], [-8.004, -4.002, 4.406], [-4.002, -8.004, 4.406], [-4.002, -4.002, 4.406], [-8.004, -12.006, 4.406], [0.0, 0.0, 4.406], [-10.014, -7.983, 5.682], [-2.059, -3.998, 5.73], [-5.981, -8.01, 5.707], [-5.958, -3.972, 5.763], [-9.993, -12.068, 5.718], [-6.011, -12.038, 5.719], [-9.925, -10.016, 7.151], [-5.934, -10.022, 7.232], [-2.243, -6.01, 7.26], [-5.817, -6.015, 7.261], [-2.205, -2.014, 7.303], [-5.896, -1.991, 7.388], [-8.036, -6.001, 8.4], [-8.103, -1.935, 8.675], [-3.879, -9.802, 8.703], [-7.961, -10.22, 8.744], [-3.996, -1.939, 9.205], [-4.03, -6.015, 9.172], [-8.057, -8.048, 9.494], [-8.045, -4.024, 9.704], [-3.987, -11.842, 9.793], [-3.958, -8.142, 10.492], [-4.025, -3.917, 10.608], [-7.972, -11.822, 10.627], [-1.646, -4.666, 11.234], [-6.417, -4.613, 11.233], [-5.505, -10.732, 11.238], [-6.329, -0.352, 11.282], [-9.568, -7.962, 11.266], [-6.619, -7.838, 11.265], [-5.282, -8.886, 12.823], [-9.411, -6.304, 12.928], [-6.674, -6.271, 12.938], [-8.033, -3.928, 13.005], [-3.981, -11.368, 13.0], [-8.031, -8.836, 13.003], [-6.768, -11.366, 13.053], [-10.74, -8.872, 13.076], [-9.344, -11.162, 13.098], [-5.276, -3.98, 13.153], [-2.72, -3.895, 13.147], [-6.651, -1.652, 13.193], [-4.008, -1.604, 13.269], [-4.018, -6.413, 13.264], [-1.326, -1.628, 13.346], [-6.673, -7.998, 15.156], [-8.026, -5.593, 15.169], [-5.358, -10.412, 15.18], [-9.353, -7.987, 15.197], [-10.701, -10.408, 15.238], [-5.362, -0.771, 15.3], [-2.666, -5.58, 15.278], [-5.375, -5.595, 15.295], [-4.04, -8.035, 15.285], [-6.689, -3.219, 15.336], [-8.01, -10.374, 15.318], [-8.02, -0.794, 15.35], [-1.34, -3.205, 15.374], [-2.681, -0.773, 15.408], [-4.02, -3.192, 15.433], [-4.024, -11.198, 17.519], [-6.683, -11.184, 17.537], [-1.345, -1.614, 17.582], [-9.36, -11.188, 17.55], [-4.025, -1.582, 17.59], [-2.677, -4.015, 17.588], [-6.684, -1.604, 17.556], [-5.361, -4.015, 17.595], [-4.017, -6.412, 17.518], [-8.02, -4.034, 17.551], [-6.7, -6.419, 17.511], [-5.366, -8.814, 17.52], [-9.348, -6.41, 17.522], [-8.018, -8.784, 17.494], [-10.682, -8.805, 17.515], [-8.018, -0.777, 19.808], [-2.685, -0.785, 19.807], [-1.346, -3.196, 19.828], [-5.358, -0.779, 19.816], [-4.022, -3.192, 19.819], [-2.687, -5.616, 19.797], [-6.694, -3.186, 19.811], [-5.351, -5.608, 19.783], [-4.02, -7.998, 19.765], [-8.026, -5.6, 19.786], [-6.689, -7.997, 19.787], [-5.348, -10.396, 19.806], [-9.359, -7.994, 19.781], [-8.026, -10.389, 19.781], [-10.695, -10.392, 19.783], [-4.005, -11.207, 22.068], [-6.69, -11.194, 22.031], [-1.346, -1.593, 22.044], [-9.369, -11.205, 22.067], [-4.027, -1.593, 22.049], [-2.687, -4.021, 22.028], [-6.687, -1.611, 22.05], [-5.364, -4.016, 22.053], [-4.028, -6.411, 22.065], [-8.011, -4.017, 22.056], [-6.688, -6.39, 22.019], [-5.344, -8.804, 22.032], [-9.349, -6.408, 22.064], [-8.031, -8.806, 22.035], [-10.691, -8.822, 22.027]]}, "structure_relaxed_in_r2scan": {"lattice_angstrom": [[-8.004, 0.0, 0.0], [-4.002, -12.006, 0.0], [1.319, -1.592, 40.103]], "species": ["Re", "Re", "Re", "Re", "Re", "Re", "Re", "Re", "Re", "Re", "Re", "Re", "Re", "Re", "Re", "Re", "Re", "Re", "Re", "Re", "Re", "Re", "Re", "Re", "Re", "Re", "Re", "Re", "Re", "Re", "P", "P", "P", "P", "P", "P", "P", "P", "In", "In", "In", "In", "In", "In", "P", "P", "P", "P", "P", "P", "Ga", "Ga", "Ga", "Ga", "Ga", "Ga", "P", "P", "P", "P", "P", "P", "In", "In", "In", "In", "In", "In", "P", "P", "P", "P", "P", "P", "Ga", "Ga", "Ga", "Ga", "Ga", "Ga", "P", "P", "P", "P", "P", "P", "In", "In", "In", "In", "In", "In", "P", "P", "P", "P", "P", "P", "Ga", "Ga", "Ga", "Ga", "Ga", "Ga", "P", "P", "P", "P", "P", "P", "In", "In", "In", "In", "In", "In", "P", "P", "P", "P", "P", "P", "Ga", "Ga", "Ga", "Ga", "Ga", "Ga", "P", "P", "P", "P", "P", "P", "Re", "Re", "Re", "Re", "Re", "Re", "Re", "Re", "Re", "Re", "Re", "Re", "Re", "Re", "P", "Re", "Re", "Re", "Re", "Re", "Re", "Re", "Re", "Re", "Re", "Re", "Re", "Re", "Re", "Re", "Re", "Re", "Re", "Re", "Re", "Re", "Re", "Re", "Re", "Re", "Re", "Re", "Re", "Re", "Re", "Re", "Re", "Re", "Re", "Re", "Re", "Re", "Re", "Re", "Re", "Re", "Re", "Re", "Re", "Re", "Re", "Re", "Re", "Re", "Re", "Re", "Re", "Re", "Re", "Re", "Re", "Re", "Re", "Re", "Re"], "cartesian_positions_angstrom": [[-8.018, -6.375, -15.845], [-2.659, -1.6, -15.79], [-5.365, -1.606, -15.767], [-8.008, -11.19, -15.729], [-9.36, -8.807, -15.704], [-6.672, -8.789, -15.744], [-2.705, -6.4, -15.7], [-5.322, -6.41, -15.702], [-3.993, -3.969, -15.754], [-8.013, -1.555, -15.635], [-5.332, -11.208, -15.656], [-10.713, -11.189, -15.688], [-9.328, -4.004, -15.646], [-6.7, -3.986, -15.68], [-4.012, -8.761, -15.625], [-4.01, -2.331, -13.632], [-9.324, -7.184, -13.62], [-6.697, -7.203, -13.605], [-2.673, -0.062, -13.547], [-8.011, -9.528, -13.58], [-1.35, -2.429, -13.57], [-6.66, -2.417, -13.562], [-5.36, -0.034, -13.628], [-2.705, -4.819, -13.536], [-5.335, -4.834, -13.655], [-5.364, -9.608, -13.581], [-10.664, -9.587, -13.557], [-7.99, -4.855, -13.286], [-7.998, -0.023, -13.285], [-4.007, -7.28, -13.244], [-8.032, -11.069, -11.821], [-4.068, -3.736, -11.769], [-6.43, -4.271, -11.538], [-1.493, -4.269, -11.544], [-10.326, -7.899, -11.598], [-5.684, -7.917, -11.594], [-10.435, -12.082, -11.477], [-5.52, -12.072, -11.466], [-6.085, -2.122, -9.986], [-1.926, -2.138, -10.016], [-5.935, -9.973, -9.964], [-10.092, -9.961, -9.972], [-6.02, -6.113, -9.79], [-9.984, -6.092, -9.796], [-3.998, -2.005, -8.483], [-8.013, -9.956, -8.426], [-3.999, -5.982, -8.285], [-8.014, -2.05, -8.327], [-8.002, -6.066, -8.241], [-4.007, -9.976, -8.306], [-8.004, -8.068, -6.983], [-8.0, -4.014, -6.996], [-4.0, -7.997, -6.99], [-3.998, -3.945, -7.05], [-8.005, -11.995, -7.125], [-0.002, -0.01, -7.035], [-10.006, -8.012, -5.692], [-2.01, -3.998, -5.715], [-6.001, -8.012, -5.694], [-5.988, -3.998, -5.715], [-9.988, -12.011, -5.747], [-6.024, -12.01, -5.746], [-10.005, -10.005, -4.164], [-2.001, -6.003, -4.164], [-6.003, -10.005, -4.164], [-6.003, -6.003, -4.164], [-6.003, -2.001, -4.164], [-2.001, -2.001, -4.164], [-8.004, -10.005, -2.616], [-8.004, -6.003, -2.616], [-4.002, -10.005, -2.616], [-4.002, -6.003, -2.616], [-4.002, -2.001, -2.616], [-8.004, -2.001, -2.616], [-8.004, -8.004, -1.308], [-8.004, -4.002, -1.308], [-4.002, -8.004, -1.308], [-4.002, -4.002, -1.308], [-8.004, -12.006, -1.308], [0.0, 0.0, -1.308], [-10.005, -8.004, 0.0], [-2.001, -4.002, 0.0], [-6.003, -8.004, 0.0], [-6.003, -4.002, 0.0], [-10.005, -12.006, 0.0], [-6.003, -12.006, 0.0], [-10.005, -10.005, 1.549], [-2.001, -6.003, 1.549], [-6.003, -10.005, 1.549], [-6.003, -6.003, 1.549], [-6.003, -2.001, 1.549], [-2.001, -2.001, 1.549], [-8.004, -10.005, 3.098], [-8.004, -6.003, 3.098], [-4.002, -10.005, 3.098], [-4.002, -6.003, 3.098], [-4.002, -2.001, 3.098], [-8.004, -2.001, 3.098], [-8.004, -8.004, 4.406], [-8.004, -4.002, 4.406], [-4.002, -8.004, 4.406], [-4.002, -4.002, 4.406], [-8.004, -12.006, 4.406], [0.0, 0.0, 4.406], [-10.014, -7.979, 5.686], [-2.062, -3.998, 5.729], [-5.982, -7.993, 5.704], [-5.953, -3.968, 5.767], [-9.992, -12.072, 5.716], [-6.012, -12.038, 5.718], [-9.895, -10.022, 7.148], [-5.936, -10.012, 7.222], [-2.264, -6.005, 7.275], [-5.798, -6.007, 7.282], [-2.207, -2.016, 7.314], [-5.892, -1.987, 7.413], [-8.04, -5.967, 8.379], [-8.106, -1.958, 8.696], [-3.868, -9.809, 8.667], [-7.944, -10.18, 8.753], [-3.992, -1.92, 9.209], [-4.026, -6.025, 9.188], [-8.052, -7.998, 9.489], [-8.05, -4.043, 9.733], [-4.0, -11.847, 9.751], [-3.916, -8.19, 10.512], [-4.038, -3.9, 10.69], [-7.975, -11.797, 10.672], [-1.629, -4.677, 11.305], [-6.474, -4.609, 11.338], [-5.486, -10.784, 11.283], [-6.358, -0.296, 11.286], [-9.534, -8.003, 11.308], [-6.664, -7.815, 11.315], [-5.274, -8.905, 12.784], [-9.423, -6.33, 12.968], [-6.683, -6.287, 13.036], [-8.061, -3.945, 13.139], [-3.978, -11.348, 13.107], [-8.015, -8.809, 13.099], [-6.773, -11.313, 13.141], [-10.739, -8.822, 13.176], [-9.345, -11.15, 13.12], [-5.314, -3.941, 13.229], [-2.727, -3.924, 13.221], [-6.672, -1.604, 13.2], [-3.986, -1.574, 13.273], [-4.053, -6.417, 13.34], [-1.338, -1.637, 13.392], [-6.666, -7.993, 15.239], [-8.036, -5.606, 15.305], [-5.37, -10.386, 15.27], [-9.373, -7.959, 15.27], [-10.682, -10.386, 15.257], [-5.362, -0.752, 15.278], [-2.686, -5.571, 15.3], [-5.38, -5.549, 15.367], [-4.053, -8.0, 15.383], [-6.695, -3.185, 15.355], [-8.03, -10.347, 15.422], [-8.018, -0.772, 15.452], [-1.351, -3.208, 15.43], [-2.681, -0.776, 15.421], [-4.034, -3.158, 15.496], [-4.022, -11.184, 17.55], [-6.675, -11.202, 17.597], [-1.352, -1.622, 17.673], [-9.371, -11.188, 17.638], [-4.028, -1.566, 17.596], [-2.684, -4.01, 17.645], [-6.676, -1.61, 17.63], [-5.367, -4.002, 17.669], [-4.022, -6.404, 17.542], [-8.02, -4.019, 17.575], [-6.691, -6.43, 17.604], [-5.37, -8.816, 17.629], [-9.364, -6.402, 17.622], [-8.013, -8.776, 17.517], [-10.68, -8.808, 17.586], [-8.017, -0.755, 19.826], [-2.69, -0.783, 19.897], [-1.342, -3.193, 19.889], [-5.348, -0.776, 19.908], [-4.025, -3.161, 19.857], [-2.696, -5.605, 19.917], [-6.696, -3.186, 19.9], [-5.342, -5.588, 19.853], [-4.019, -7.982, 19.8], [-8.023, -5.58, 19.826], [-6.693, -7.996, 19.903], [-5.351, -10.395, 19.88], [-9.352, -7.99, 19.836], [-8.034, -10.374, 19.797], [-10.697, -10.399, 19.901], [-4.016, -11.224, 22.168], [-6.696, -11.183, 22.056], [-1.349, -1.59, 22.065], [-9.363, -11.204, 22.101], [-4.022, -1.595, 22.141], [-2.688, -3.994, 22.049], [-6.694, -1.612, 22.046], [-5.359, -4.012, 22.102], [-4.026, -6.417, 22.151], [-8.015, -4.029, 22.174], [-6.686, -6.39, 22.03], [-5.344, -8.801, 22.071], [-9.352, -6.416, 22.094], [-8.034, -8.8, 22.128], [-10.694, -8.808, 22.016]]}}], "notes_on_the_results": {"notes": ["in cells 1 and 2 the two interfaces together are rich in the semiconductor's anions, as the search could choose among a face's endings and add atoms; a real contact with fewer to draw on could have another barrier", "the search could add or remove atoms at the chemical potentials given, as if from a reservoir, and the interface energy includes what that gained; had the two crystals been their only source, with pure elements left over or the alloy's proportions shifted, the same cells would give 1.44 J/m², or less if those elements reacted in turn", "along (001) this ordered alloy is a stack of pure planes, and the search tried only three of each face's four endings, so which parent compound's layer meets the contact, and a surplus of up to a plane, may come from that limit or from only a slight preference"]}, "run_times": ["structure search with the learned potential PET-MAD, 6 runs (99 to 215 atoms): 595 to 1,202 s each on 16 vCPUs (AMD EPYC).", "r²SCAN relaxation in our DFT code (158 atoms): 277 s on 16 vCPUs (Intel Xeon).", "r²SCAN single point in our DFT code (158 atoms): 992 s on 16 vCPUs (AMD EPYC).", "r²SCAN relaxation in our DFT code (209 atoms): 950 s on 60 vCPUs (AMD EPYC).", "r²SCAN single point in our DFT code (209 atoms): 209 s on 60 vCPUs (AMD EPYC)."]}